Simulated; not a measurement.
{"formula": "SiO2", "space_group": "I-42d", "property": "point defect", "of": {"defect": "N on O's site"}, "method": {"name": "HSE06 supercell at one k-point, with the atoms held where r²SCAN left them after a search in PBEsol, and corrected for its size", "program": "VASP 6.6.1, with our DFT code for the band gap and the permittivities, and pydefect 0.10.1 for the correction", "known_error": "Only two deep acceptors' levels were checked, which were 0.06 and 0.13 eV deeper than measured."}, "notes": ["Charges from +1 to −1 were calculated, in a supercell of 48 atoms whose images lie 9.9 Å apart. There, at one mean-value k-point, away from Γ, VASP relaxed eight defect structures with PBEsol, and then, with r²SCAN, the best at each charge that the defect held. A relaxation stops, often at its first step in the second functional, once it is predicted to gain under 4 meV more in the first or 8 meV in the second, and that gain is counted. One that runs out of steps may have up to 50 meV left. The size correction (after Kumagai and Oba) uses a static permittivity of 3.7 to 3.9 by axis.", "Each charge's spin was chosen in PBEsol, at a k-point that splits degenerate levels, so a higher one may be the true one. Only the nearest neighbours are listed, so longer bonds may be left out.", "The remaining notes are on the crystal's structure and ground state.", "A real form can lie above another if it is made at high pressure or temperature. DFT can also misrank two forms, as r²SCAN puts rutile above anatase, and hcp Co above bcc.", "The gap in r²SCAN is typically 20 to 30% too narrow, by our tests."], "caution": "Some of these results are doubtful; see the notes after them.", "structure": {"cell": {"a": 4.951, "c": 7.315}, "sites": [["Si", "4a", 0, 0, 0], ["O", "8d", 0.0972, 0.25, 0.125]], "relaxed_in": "r²SCAN", "starting_structure": "a calculated one from the Materials Project"}, "values": {"host_band_gap_eV": 7.71, "stable_charges": [1, 0, -1], "transition_levels": [{"charges": "+1/0", "above_valence_band_eV": 1.21, "below_conduction_band_eV": 6.5}, {"charges": "0/-1", "above_valence_band_eV": 3.98, "below_conduction_band_eV": 3.73}]}, "ground_state": {"method": "r²SCAN", "program": "our DFT code", "energy_above_hull_meV_per_atom": 6, "magnetic_order": "none"}, "notes_on_the_results": {"notes": ["VASP then ran HSE06 on three of the defect's structures and on the perfect cell, with the atoms held. Those are the states that were stable in r²SCAN or might become so, and the hybrid hasn't tested any other charge. The valence-band top is the perfect cell's highest level, moved by r²SCAN's step from its k-point to the true top, and the gap of 7.7 eV is HSE06's by our DFT code.", "As the Fermi level rises through the gap, the defect's charge goes from +1 to 0, then −1. (+1/0) lies 1.21 eV above the valence-band top and 6.50 eV below the conduction-band bottom. (0/−1) lies 3.98 eV above the valence-band top and 3.73 eV below the conduction-band bottom.", "Counting from the valence-band top, the study from r²SCAN's energies, in the same gap, has (+1/0) at 1.29 eV; (0/−1) at 4.00 eV.", "At a charge of −1, it has 2 Si at 1.62 Å, where O had 2 Si at 1.61 Å, and lies 0.3 Å off the site. At a charge of 0, with one unpaired electron and 85% of the atoms' spin on one N, it has 2 Si at 1.69 Å, where O had 2 Si at 1.61 Å. At a charge of +1, with two unpaired electrons and 77% of the atoms' spin on one N, it has 2 Si at 1.75 Å, where O had 2 Si at 1.61 Å, and lies 0.6 Å off the site.", "At a charge of +1, HSE06 leaves a force of 0.7 eV/Å, net of any in the perfect cell, on an atom, so that state might gain up to some tenths of an eV by relaxing.", "HSE06 often makes so wide a gap too narrow, by a few tenths of an eV or, in the widest, by over 2 eV, so levels may lie further from one edge or both than is given, and one just inside the true gap may be missed.", "The remaining notes are on the crystal's structure and ground state.", "The crystal lies 6 meV per atom above another structure of this formula, a measured one (COD 9005017) in space group P3_221."]}, "run_times": {"this_property": ["Our DFT code, r²SCAN single point (6 atoms, 5×5×5 k-mesh): 5 s on 4 vCPUs (AMD EPYC).", "Our DFT code, HSE06 single point (6 atoms, 75 k-points): 6 s on 16 vCPUs (AMD EPYC).", "Our DFT code, r²SCAN single point with band energies (6 atoms, 6×6×6 k-mesh, bands at 4 k-points): 5 s on 4 vCPUs (AMD EPYC).", "Our DFT code, r²SCAN DFPT Γ-point phonons, permittivity and Born charges with their ground state (6 atoms, 5×5×5 k-mesh, further k-points of its own for the field's response): 15 s on 4 vCPUs (AMD EPYC).", "pydefect, finite-size charge corrections, 9 runs: 2 to 3 s each on 4 vCPUs (AMD EPYC), summing to 20 s.", "Its runs, timed or not, include those on the perfect crystal, and the semilocal search for the defect's structures."]}}